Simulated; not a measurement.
{"formula": "Ag2In2SeS3", "space_group": "C2", "property": "piezoelectric response", "method": {"name": "r²SCAN+rVV10, from the Berry phases and stresses of strained cells, the Born charges and the vibrations at Γ, at 0 K, with the response to a field in r²SCAN", "program": "dft", "known_error": "In our tests of r²SCAN on three crystals like wurtzite, d₃₃ was 2 to 20% from the measured one, and a soft crystal's coefficients, or those whose electrons' and atoms' parts largely cancel, can be much further off."}, "notes": ["The coefficients are the independent ones of one domain, in Voigt's notation, with x along a and y in the plane of a and b. e is for a held strain, and d for a free crystal.", "The remaining notes are on the crystal's structure and ground state.", "r²SCAN+rVV10 puts Cu's and Ag's filled d levels too high, so such a compound's gap is typically 0.6 to 1.1 eV too narrow, and can close."], "caution": "Some of these results are doubtful; see the notes after them.", "structure": {"cell": {"a": 12.831, "b": 5.874, "c": 5.975, "beta": 117.36}, "sites": [["Ag", "4c", 0.1349, 0, 0.865], ["In", "4c", 0.1249, 0.4865, 0.3767], ["Se", "2a", 0, 0.746, 0], ["S", "2b", 0, 0.2497, 0.5], ["S", "4c", 0.2479, 0.2333, 0.2634]], "relaxed_in": "r²SCAN+rVV10", "starting_structure": "a calculated one from the Open Quantum Materials Database"}, "values": {"largest_longitudinal_e_C_per_m2": 0.41, "largest_longitudinal_d_pC_per_N": 10.8, "largest_shear_d_pC_per_N": 23.8, "size_of_hydrostatic_d_pC_per_N": 0.3, "largest_longitudinal_g_mV_m_per_N": 113, "largest_thickness_coupling_k2_percent": 2.1, "largest_shear_thickness_coupling_k2_percent": 7.9, "largest_clamped_film_e31f_C_per_m2": 0.46, "largest_harvesting_figure_GPa": 2.3, "e_C_per_m2": {"e14": 0.06, "e16": -0.31, "e21": -0.3, "e22": -0.06, "e23": 0.27, "e25": 0.18, "e34": 0.28, "e36": 0.21}, "d_pC_per_N": {"d14": 1.3, "d16": -15.5, "d21": -6.8, "d22": -2.7, "d23": 9.2, "d25": 8.5, "d34": 17.6, "d36": 13.0}, "elastic_constants_GPa": {"C11": 77.9, "C12": 53.4, "C13": 47.2, "C22": 67.1, "C23": 53.9, "C33": 76.8, "C44": 17.9, "C55": 11.4, "C66": 19.7, "C15": -7.0, "C25": -0.6, "C35": 3.7, "C46": -2.5}}, "ground_state": {"method": "r²SCAN+rVV10", "program": "dft", "energy_above_hull_meV_per_atom": 7, "magnetic_order": "none"}, "notes_on_the_results": {"notes": ["The longitudinal e is largest in size along (x, y, z) = (−0.78, 0.59, 0.19), at −0.41 C/m². Of that, +0.68 comes from the electrons with the atoms held, and −1.09 from the atoms' shifts.", "A plate's most nearly longitudinal thickness vibration has a coupling k² of up to 2.1%, with the plate's normal along (x, y, z) = (−0.78, 0.60, 0.17). Along it, the static permittivity with the cell held is 10.1, and the stiffness against stretching is 86 GPa. A shear thickness vibration's k² is up to 7.9%, with the normal along (x, y, z) = (−0.36, 0.71, 0.60).", "In a film that its substrate holds in the plane, the transverse coefficient e₃₁,f, which is the charge on its faces for a stretch in the plane, is up to 0.46 C/m² in size, with the film's normal along (x, y, z) = (−0.80, 0.56, 0.20). The harvesting figure e₃₁,f²/ε is up to 2.3 GPa, with the normal along (x, y, z) = (−0.80, 0.57, 0.20), where the film's relative permittivity is 10.3.", "In size, the largest longitudinal d is 10.8 pC/N, along (x, y, z) = (0.18, 0.55, 0.81). The largest voltage coefficient g of a plate with electrodes on its faces, which is d over the free crystal's permittivity, both along its normal, is 113 mV m/N, along (x, y, z) = (0.18, 0.56, 0.81). The largest shear coefficient of any cut is 23.8 pC/N in size, with the field along (x, y, z) = (−0.55, 0.00, 0.84), and the shear in the plane normal to the field. The hydrostatic coefficient, which is the polarisation that an equal pressure on all sides gives, is 0.3 pC/N in size. For a field along the polar axis, in whichever sense gives the larger result, the least of the three principal strain coefficients is −7.8 pC/N.", "The lowest vibration at Γ, at 20 cm⁻¹, is too near zero to tell whether the crystal would distort."]}, "run_times": {"this_property": ["r²SCAN+rVV10 finite-difference Γ-point phonons with their ground state (8 atoms, 200 k-points): 4.2 min on 16 vCPUs (AMD EPYC).", "r²SCAN DFPT permittivity and Born charges with their ground state (8 atoms, 200 k-points, 1,344-point k-mesh for the field's response in a reduced basis): 11 min on 16 vCPUs (AMD EPYC).", "r²SCAN+rVV10 single point with Berry-phase polarisation, 9 runs (8 atoms, 8×8×8 k-mesh): 26 s to 1.8 min each on 16 vCPUs, summing to 10 min.", "Together these used 6.9 vCPU-hours."]}}